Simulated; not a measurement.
{"material": "R-3m LiPb(01-12) on Pm-3n Mo₃Si(110)", "family": "joints between two conductors", "design": {"substrate": "Mo3Si", "film": "LiPb", "fit": 1}, "method": "One abrupt interface between two stoichiometric slabs in vacuum, at 0 K, with the film strained to the substrate. Indices are on the axes of each space group's standard setting. Each crystal was relaxed beforehand in r²SCAN+rVV10 in VASP. The learned potential PET-MAD ranked its faces and endings, and with D3 chose the arrangement, and but for magnetic metals and some other magnets set the film's thinning and inner displacements and each slab's far face, which DFT holds as they are. r²SCAN+rVV10 in our DFT code (PAW, 480 eV, dipole correction) relaxed up to 6 Å on each side of the interface, and the same atoms of each slab alone, for up to three pairs of endings. The values are those of the pair with the highest work of separation less the cost of its two cuts, which is the potential's less what the bare slabs gain in DFT.", "check_against_measurements": {"summary": "The works were compared with published values for 30 pairs. The 6 pairs of solid elements, whose values rest on estimated surface energies, were 0.27 J/m² off (root mean square), but the 24 of a metal on a carbide, nitride or boride, mostly measured as liquid drops and then raised by 28% (the median by which the solid metals' calculated surface energies exceed their liquids' measured surface tensions), were 1.3 J/m² too high on average, and their differences hardly beat predicting none (1.15 against 1.26 J/m²). The work functions of 41 faces, nearly all of elements, were 0.31 eV off, and 0.11 eV too low on average. Works between other compounds, and the distance, are unchecked. About a fifth of the library was added after this comparison: most of its magnets, ordered alloys and semimetals, every crystal of over 24 atoms, and those with Pr, Nd or a noble gas.", "properties": {"work of separation": {"bar": "missed, with an error in a change of 1.18 J/m², against a bar of 0.45 and 1.44 for predicting no change", "least_change_taken_as_resolved": "1.45 J/m²"}, "contact potential": {"bar": "missed, with an error in a change of 0.41 eV, against a bar of 0.30 and 0.82 for predicting no change", "least_change_taken_as_resolved": "0.45 eV"}}}, "warnings": ["Nothing tests how far the two crystals would react in time, or whether this interface could be grown. Other faces, endings or oxygen contents can give very different values."], "substrate": {"formula": "Mo3Si", "space_group": "Pm-3n", "lattice_lengths_A": [4.884, 4.884, 4.884], "face": "(110)", "cells_in_the_ending": 1, "outer_planes_before_relaxing": "Mo₂, Mo₂ at 0.9 Å, Mo₂ at 1.7 Å, Si₂ at 2.6 Å", "on_the_relaxed_bare_face": "each element's outermost atom lies at a depth of 0.0 Å for Mo and 2.5 Å for Si", "bare_work_function_eV": 3.89}, "film": {"formula": "LiPb", "space_group": "R-3m", "lattice_lengths_A": [4.973, 4.973, 6.115], "face": "(01-12)", "cells_in_the_ending": 1, "outer_planes_before_relaxing": "LiPb, LiPb at 2.5 Å", "on_the_relaxed_bare_face": "each element's outermost atom lies at a depth of 0.0 Å for Li and 0.0 Å for Pb", "note": "The lattice lengths are the unstrained crystal's, and the bare levels the strained film's.", "bare_work_function_eV": 3.79}, "fit": "2 cells of LiPb(01-12) on 1 of Mo₃Si(110), with [2-1-10] along [001], in 33.7 Å² and 52 atoms; the film is strained by −1.8% and −1.9% in the plane and +2.3% along its normal", "values": {"work_of_separation_J_per_m2": 2.41, "shortest_distance_across_A": 2.78, "contact_potential_eV": -0.1}, "standard_errors": {}, "definitions": {"work_of_separation_J_per_m2": "The energy to part the interface into two relaxed slabs, with the film still strained.", "shortest_distance_across_A": "The shortest distance between an atom of the substrate and one of the film.", "contact_potential_eV": "The film's work function less the substrate's, on the bare faces that join."}, "search": ["the learned potential PET-MAD, with D3's dispersion, relaxed 30 placings of 3 pairs of endings, and has a work of separation of 2.71 J/m² for this one", "Mo₃Si ends, before relaxing and in one cell of its face, in Mo₂, Mo₂ at 0.9 Å, Mo₂ at 1.7 Å, Si₂ at 2.6 Å", "LiPb ends, before relaxing and in one cell of its face, in LiPb, LiPb at 2.5 Å"], "other_endings": ["in the same DFT with Mo₃Si ending in Si, Mo₂ at 0.9 Å, Mo₂ at 1.7 Å, Mo₂ at 2.6 Å (the cut goes through a plane of Si₂, and leaves it partly filled, with Si), which ranks 0.26 J/m² behind: contact potential −0.83 eV and work of separation 2.13 J/m², with a bare work function of 4.62 eV for Mo₃Si and Li–Si nearest across (its joined cell's furthest atom, of Pb, moved 1.27 Å; less sure, for a rearranged joined cell)", "in the same DFT with Mo₃Si ending in Si₂, Mo₂ at 0.9 Å, Mo₂ at 1.7 Å, Mo₂ at 2.6 Å, which ranks 0.83 J/m² behind: contact potential −0.88 eV and work of separation 1.59 J/m², with a bare work function of 4.67 eV for Mo₃Si and Li–Si nearest across (its joined cell's furthest atom, of Li, moved 0.89 Å)"], "bonding": "shortest distance across 2.78 Å (Pb–Mo, the film's atom first); contacts within 1.17 times their covalent radii and 0.7 Å of both atoms' shortest: Pb–Mo 20.7 per nm² at 2.78–3.41 Å, Li–Mo 14.8 per nm² at 2.81–3.06 Å", "structure": {"cell_A": [[4.884, 0.0, 0.0], [0.0, 6.908, 0.0], [0.0, 0.0, 38.4]], "symbols": "Si Si Mo Mo Mo Mo Mo Mo Si Si Mo Mo Mo Mo Mo Mo Si Si Mo Mo Mo Mo Mo Mo Si Si Mo Mo Mo Mo Mo Mo Li Pb Li Pb Li Pb Li Pb Li Pb Li Pb Li Pb Li Pb Li Pb Li Pb", "substrate_atoms": 32, "positions_from_the_learned_potential_A": [[0.01, 6.84, 6.89], [2.45, 3.53, 6.89], [2.45, 6.15, 7.47], [0.0, 4.21, 7.47], [1.22, 1.73, 8.41], [3.67, 1.73, 8.41], [2.44, 4.4, 9.27], [0.0, 5.96, 9.26], [0.0, 3.45, 10.09], [2.44, 0.01, 10.09], [2.44, 2.59, 10.95], [0.0, 0.87, 10.95], [1.22, 5.18, 11.82], [3.66, 5.18, 11.82], [2.44, 0.86, 12.69], [0.0, 2.59, 12.69], [0.0, 0.0, 13.55], [2.44, 3.45, 13.55], [2.44, 6.03, 14.4], [0.0, 4.33, 14.4], [1.22, 1.73, 15.27], [3.66, 1.73, 15.27], [2.44, 4.31, 16.14], [0.0, 6.05, 16.13], [0.0, 3.47, 16.94], [2.44, 0.02, 16.95], [2.45, 2.56, 17.92], [0.0, 0.89, 17.87], [1.23, 5.2, 18.62], [3.66, 5.2, 18.62], [2.44, 0.71, 19.46], [4.88, 2.77, 19.41], [2.45, 6.08, 31.51], [0.0, 0.9, 31.5], [0.01, 6.08, 28.94], [2.45, 0.9, 29.03], [2.45, 6.07, 26.45], [0.01, 0.89, 26.45], [0.02, 6.15, 23.89], [2.46, 0.98, 23.93], [2.45, 5.94, 21.63], [0.0, 0.53, 21.1], [2.45, 2.63, 31.51], [0.0, 4.36, 31.5], [0.01, 2.63, 28.94], [2.45, 4.35, 29.03], [2.45, 2.62, 26.45], [0.01, 4.35, 26.45], [0.02, 2.57, 23.98], [2.45, 4.3, 24.04], [2.44, 3.14, 20.9], [0.0, 4.38, 21.61]], "relaxed_positions_A": [[0.01, 6.84, 6.89], [2.45, 3.53, 6.89], [2.45, 6.15, 7.47], [0.0, 4.21, 7.47], [1.22, 1.73, 8.41], [3.67, 1.73, 8.41], [2.44, 4.4, 9.27], [0.0, 5.96, 9.26], [0.0, 3.45, 10.09], [2.44, 0.01, 10.09], [2.44, 2.59, 10.95], [0.0, 0.87, 10.95], [1.22, 5.18, 11.82], [3.66, 5.18, 11.82], [2.44, 0.86, 12.69], [0.0, 2.59, 12.69], [0.0, 0.0, 13.55], [2.44, 3.45, 13.55], [2.44, 6.03, 14.41], [0.0, 4.32, 14.41], [1.22, 1.73, 15.27], [3.66, 1.73, 15.27], [2.44, 4.3, 16.16], [0.0, 6.07, 16.13], [0.0, 3.46, 16.95], [2.44, 0.02, 16.96], [2.44, 2.58, 17.95], [0.0, 0.9, 17.88], [1.22, 5.2, 18.62], [3.66, 5.2, 18.62], [2.44, 0.72, 19.47], [4.88, 2.73, 19.44], [2.44, 6.06, 31.74], [-0.01, 0.88, 31.72], [0.0, 6.06, 29.17], [2.44, 0.87, 29.26], [2.44, 6.05, 26.68], [0.0, 0.87, 26.68], [0.02, 6.16, 24.1], [2.46, 0.94, 24.07], [2.44, 5.95, 21.72], [0.0, 0.47, 21.15], [2.44, 2.61, 31.74], [-0.01, 4.33, 31.72], [0.0, 2.6, 29.17], [2.44, 4.33, 29.26], [2.44, 2.6, 26.68], [0.0, 4.32, 26.68], [0.02, 2.51, 24.2], [2.45, 4.27, 24.15], [2.44, 3.13, 20.96], [0.0, 4.35, 21.69]], "largest_force_eV_per_A": 0.032}, "run_times": ["structure search with the learned potential PET-MAD and D3 (52 atoms): 150 s on 16 vCPUs (AMD EPYC).", "r²SCAN+rVV10 relaxation of a slab in our DFT code, 7 runs (20 to 52 atoms): 36 to 185 s each on 16 vCPUs (AMD EPYC, Intel Xeon).", "r²SCAN+rVV10 single point of a slab in our DFT code, 7 runs (20 to 52 atoms): 21 to 233 s each on 16 vCPUs (AMD EPYC, Intel Xeon)."]}